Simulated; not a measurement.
{"formula": "Sc6FeGe2", "space_group": "P-62m", "property": "magnetic ordering temperature, exchange couplings and magnons", "method": {"name": "r²SCAN linear response, with a classical Monte Carlo", "program": "The DFT code and UppASD 6.0.2"}, "notes": ["The spins are turned slightly, with all the electrons free to relax, and the energy is mapped on E = −Σ J e·e over pairs of unit vectors, so a positive J favours parallel spins.", "The Curie–Weiss temperature is much rougher than an ordering temperature, and can have the wrong sign where couplings compete.", "A coupling's neighbours are the number of such pairs that an atom of its first site has, on average.", "An element's sites are numbered as they come in the structure.", "The remaining notes are on the crystal's structure and ground state.", "r²SCAN puts the magnetic metals Cr, Fe and Co too low in energy beside many of their compounds, so one that has been made can seem unstable, most of all where that element is among its competing phases.", "r²SCAN can give a metal moments that are too large, or that the real one lacks, and can choose the wrong order."], "caution": "Some of these results are doubtful; see the notes after them.", "values": {"curie_temperature_K": 380, "mean_field_temperature_K": 466, "curie_weiss_temperature_K": 466, "model_keeps_the_order": true, "magnon_bandwidth_meV": 153, "mean_spins_by_hirshfeld_partitioning_μB": {"Fe": 2.24}, "chief_couplings": [{"pair": "Fe–Fe", "distance_Å": 3.98, "neighbours": 2, "J_meV": 18.8}, {"pair": "Fe–Fe", "distance_Å": 7.29, "neighbours": 6, "J_meV": 7.5}, {"pair": "Fe–Fe", "distance_Å": 7.96, "neighbours": 2, "J_meV": 9.4}, {"pair": "Fe–Fe", "distance_Å": 8.31, "neighbours": 12, "J_meV": 0.8}, {"pair": "Fe–Fe", "distance_Å": 10.79, "neighbours": 12, "J_meV": 1.0}, {"pair": "Fe–Fe", "distance_Å": 11.94, "neighbours": 2, "J_meV": -2.6}]}, "structure": {"cell": {"a": 7.29, "c": 3.98}, "sites": [["Sc", "3f", 0.4121, 0, 0], ["Sc", "3g", 0.755, 0, 0.5], ["Fe", "1a", 0, 0, 0], ["Ge", "2d", "1/3", "2/3", 0.5]], "relaxed_in": "r²SCAN", "starting_structure": "a calculated one from the Alexandria database"}, "ground_state": {"method": "r²SCAN", "program": "dft", "energy_above_hull_meV_per_atom": 39, "magnetic_order": "ferrimagnetic"}, "notes_on_the_results": {"notes": ["In this calculation it is a metal. The moments on Sc1 (0.47 μB) and Sc2 (0.56 μB) count as induced, and not as spins. Induced moments are by Hirshfeld's partitioning. The spins of Fe are given the atoms' own moments, by Hirshfeld's partitioning, since the DFT code's figure for the moment that turns with each is much smaller, or of the other sign. The magnons depend on that choice, and are rough.", "All of one atom's couplings add up to: Fe +120 meV. The model fades them out between 12 and 24 Å, and each sum is of the faded ones, though the chief couplings are given whole.", "In the model this order is stable against every small turn, so no spiral, canting or other order lies lower.", "The magnons are from linear spin-wave theory without anisotropy, and the stiffness D of ħω = Dq² is 2050 meV Å². That is an exchange stiffness A of 4.4 pJ/m. The stiffness is for the crystal's own net moment, which is 0.44 times the sum of the model's spins. With the two so far apart, neither stiffness is given as a value. The higher magnons would be broadened by the electrons' spin flips.", "The response is on a k-mesh of 637 points, with a smearing of 0.1 eV.", "A metal's distant couplings converge slowly. In our test on 142 metals of up to 16 atoms, by the force theorem, a k-mesh 1.5 times as fine, with the couplings faded out by 36 Å, changed the mean-field temperature by a median 1%. It changed those stiffnesses and magnon speeds that we would give as values by a median 3%, and one in ten by over 14%, and it reversed the order's stability against small turns in 9 of the metals."]}, "run_times": {"this_property": ["r²SCAN single point (9 atoms, 112 k-points, spin-polarised, light settings): 14 s on 4 vCPUs (AMD EPYC).", "r²SCAN single point with exchange couplings (9 atoms, 637 k-points, spin-polarised): 4.8 min on 16 vCPUs (Intel Xeon).", "UppASD, classical Heisenberg Monte Carlo temperature scan with the model's ground state and spin waves (1 spin and 156 couplings per cell, supercells of some thousands of spins): 3.3 min on 2 vCPUs (AMD EPYC).", "Together these used 85 vCPU-minutes."]}}